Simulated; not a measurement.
{"formula": "LaIn2", "space_group": "Imma", "property": "surface energy and work function", "of": {"face": "(0 0 1)", "termination": "La, with 2 In at 0.92 Å beneath it as cut"}, "method": {"name": "r²SCAN on a slab", "program": "dft", "known_error": "In our r²SCAN tests on four faces of Fe and Ni, work functions were 0.25 to 1.0 eV too low, and Fe's mean surface energy matched measurement; other magnets' are untested."}, "notes": ["The slab was started in the crystal's magnetic order, and no other was tried at the face.", "The surface stress is rough: in our test on one face of a metal, it went from 0.8 to 1.9 N/m with the mesh and the thickness.", "The cut breaks 32.4 La–In (3.48 to 3.99 Å), 5.4 In–In (3.06 Å) and 5.4 La–La (4.03 Å) bonds per nm², for the two new faces together.", "The slab is bare and stoichiometric. A learned potential (PET-OMat) chose its cut and starting positions, from which r²SCAN relaxed it. A reconstruction may have been missed, and no other thickness was tried."], "caution": "The crystal's structure or ground state is in some doubt; see the notes after the results.", "structure": {"cell": {"a": 4.778, "b": 7.75, "c": 9.219}, "sites": [["La", "4e", 0, 0.25, 0.0597], ["In", "8h", 0, 0.0536, 0.6597]], "relaxed_in": "r²SCAN", "starting_structure": "a calculated one from the Materials Project", "slab": {"atoms": 18, "thickness_A": 13.8, "surface_cell": {"a": 4.78, "b": 7.75, "gamma": 90.0}}}, "values": {"surface_energy_J_per_m2": 0.83, "work_function_eV": 2.82, "tensile_surface_stress_averaged_over_directions_N_per_m": 0.6, "outer_atoms_move_out_from_slab_middle_A": {"La": -0.25}}, "ground_state": {"method": "r²SCAN", "program": "dft", "energy_above_hull_meV_per_atom": 0, "magnetic_order": "ferromagnetic"}, "notes_on_the_results": {"notes": ["The remaining notes are on the crystal's structure and ground state.", "Learned potentials relaxed some other structures of this formula and put them higher, and DFT didn't calculate them, so one may still be lower.", "DFT often gives a metal weak moments that the real one lacks, so this one's may not be real."]}, "run_times": {"this_property": ["The learned potential PET-OMat, first guess at the structure, which DFT may not use (6 atoms): 13 s on 4 vCPUs (Intel Xeon).", "The learned potential PET-OMat, screening and relaxations of candidate slabs, 4 runs (at most 96 atoms): from 23 s (1 face) to 77 s (12 faces) on 16 vCPUs, summing to 2.5 min.", "r²SCAN relaxation in a fixed cell, 6 runs (spin-polarised, cell with vacuum): from 47 s (18 atoms, 40 k-points, 5 steps) to 3.3 min (12 atoms, 64 k-points, 14 steps) on 16 vCPUs, summing to 11 min.", "r²SCAN single point, 9 runs: from 26 s (12 atoms, 144 k-points, cell with vacuum) to 3.2 min (6 atoms, 1,584 k-points, spin-polarised) on 16 vCPUs (Intel Xeon), summing to 14 min.", "Together these used 7.1 vCPU-hours.", "These runs were for 5 cuts of its faces together."]}}